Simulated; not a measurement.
{"formula": "K2MnInCl6", "space_group": "P-1", "property": "relaxed structure and formation energy", "method": {"name": "r²SCAN+U+rVV10 (U = 1.7 eV on Mn)", "program": "dft", "known_error": "On oxides and halides with a U in our tests, it missed measured formation enthalpies by 0.03 eV per atom and volumes by 2% on average. Its competing phases and elements may have used any of our builds. Put on one zero, their energies agreed within 0.13 meV per atom in nine of ten, but about one magnetic run in fifty ended in another state."}, "notes": ["A learned potential took the relaxation's first steps, and DFT finished it. No distortion of lower symmetry was looked for, except any that an order of spins or orbitals brings, so the crystal may be unstable against one.", "The hull is built from a list of measured and predicted phases of these elements, in the same method. Most of those were relaxed by a learned potential and then loosely by DFT, which in a few left the potential's cell as it was.", "The energies of the metals with a U, and of O₂, F₂ and Cl₂, each have a shift that is fitted to measured formation enthalpies.", "A label such as K1 counts that element's sites, in the structure's order.", "The formation energy is relative to bcc K, Mn's fitted energy, fcc In and Cl₂'s fitted energy.", "Our list of phases has no other structure of this formula, so none was compared.", "Its gap is called direct or indirect in the zone of the magnetic cell, which is twice as large as the crystal's primitive cell and folds its bands.", "In our tests on five chlorides and bromides, the gap in r²SCAN with a U was up to 1.5 eV too narrow.", "r²SCAN+U+rVV10 can choose the wrong magnetic order, or give one to a crystal that really has none."], "caution": "Some of these results are doubtful; see the notes after them.", "values": {"formation_energy_eV_per_atom": -1.739, "energy_above_hull_meV_per_atom": 66, "band_gap_eV": 1.58, "gap_is_direct": false, "least_direct_gap_eV": 1.95, "density_g_per_cm3": 2.81, "volume_Å3_per_atom": 27.23, "magnetic_order": "antiferromagnetic", "kind_of_order_is_decided_in_this_method": false, "net_moment_μB_per_formula_unit": 0.0, "dimensions_of_bonding": 3, "is_polar": false, "nearest_neighbours_Å": {"Mn–Cl": 2.39, "In–Cl": 2.48, "K–Cl": 3.08}, "neighbours": {"K1": "8 Cl (5 at 3.08 to 3.25 and 3 at 3.69 to 4.01 Å) [1 more Cl at 4.32 Å]", "K2": "9 Cl at 3.09 to 3.93 Å [1 more Cl at 4.11 Å]", "Mn": "6 Cl at 2.39 to 2.90 Å [MnCl₆ octahedron, uneven bonds, angles 78 to 103°]", "In1": "6 Cl (2 at 2.48, 2 at 2.55 and 2 at 2.58 Å) [InCl₆ octahedron]", "In2": "6 Cl (2 at 2.99, 2 at 3.04 and 2 at 3.11 Å) [InCl₆ octahedron, angles 71 to 109°]", "Cl1 and Cl4": "1 Mn at 2.41 to 2.43 Å, 1 In at 2.99 to 3.11 Å and 3 K (2 at 3.09 to 3.25 and 1 at 3.69 to 3.91 Å)", "Cl2": "1 Mn at 2.58 Å, 1 In at 2.58 Å (Mn–Cl–In 149°) and 2 K at 3.11 and 3.51 Å", "Cl3": "1 In at 2.55 Å, 1 Mn at 2.78 Å (In–Cl–Mn 157°) and 3 K (1 at 3.17, 1 at 3.40 and 1 at 3.48 Å)", "Cl5": "1 In at 2.48 Å, 1 Mn at 2.90 Å and 3 K (1 at 3.11, 1 at 3.29 and 1 at 3.93 Å)", "Cl6": "1 Mn at 2.39 Å, 1 In at 3.04 Å and 2 K at 3.08 and 3.10 Å"}, "lowest_mixture_of_other_formulas": [{"formula": "KInCl3", "space_group": "P-3", "share_of_atoms": 0.5, "formation_energy_eV_per_atom": -1.691, "structure_is_by_analogy": true}, {"formula": "KMnCl3", "space_group": "Pnma", "share_of_atoms": 0.5, "formation_energy_eV_per_atom": -1.919, "structure_is_from": "the Materials Project"}], "energy_above_that_mixture_meV_per_atom": 66}, "structure": {"cell": {"a": 6.83, "b": 7.071, "c": 13.01, "alpha": 75.59, "beta": 78.4, "gamma": 64.16}, "sites": [["K", "2i", 0.0901, 0.1451, 0.6321], ["K", "2i", 0.3648, 0.3616, 0.871], ["Mn", "2i", 0.2661, 0.2486, 0.2474], ["In", "1a", 0, 0, 0], ["In", "1h", 0.5, 0.5, 0.5], ["Cl", "2i", 0.0207, 0.6373, 0.6083], ["Cl", "2i", 0.0609, 0.2286, 0.1072], ["Cl", "2i", 0.1031, 0.6783, 0.1515], ["Cl", "2i", 0.3888, 0.8706, 0.3183], ["Cl", "2i", 0.3911, 0.8715, 0.9265], ["Cl", "2i", 0.4586, 0.7001, 0.6894]], "relaxed_in": "r²SCAN+U+rVV10 (U = 1.7 eV on Mn)", "before_relaxation": {"source": "a calculated one from the Alexandria database", "space_group": "R-3", "cell": {"a": 7.385, "c": 17.753}, "sites": [["K", "6c", 0, 0, 0.2399], ["Mn", "3a", 0, 0, 0], ["In", "3b", 0, 0, 0.5], ["Cl", "18f", 0.0214, 0.4431, 0.7472]]}}, "notes_on_the_results": {"notes": ["The lowest orders lie so close that the rougher and the final runs rank them differently, so the kind of order isn't decided.", "The crystal's relaxation began in space group R-3 with 10 atoms in the primitive cell, and didn't keep that symmetry.", "Through its 6 Cl, Mn shares corners with 6 In. Through its 6 Cl, each In shares corners with 6 Mn. That count leaves out K.", "Against the structure on which the magnetic orders were first compared, the lowest one's relaxation strains the crystal by up to 6.6% and shifts atoms by up to 0.83 Å.", "Occupations of the d shells' natural orbitals, out of 1 for each spin, with U = 1.7 eV on Mn: Mn, majority 1.00 × 3, 0.99 × 2 and minority 0.10, 0.08, 0.04, 0.03 × 2."]}, "run_times": {"relaxation_and_ground_state": ["The learned potential PET-OMat, first guess at the structure, which DFT may not use (10 atoms): 9 s on 4 vCPUs (AMD EPYC).", "r²SCAN+U+rVV10 single point, 3 runs (10 atoms, spin-polarised): from 13 s to 17 s (both of those: 50 k-points) on 4 vCPUs (Intel Xeon), summing to 45 s.", "r²SCAN+U+rVV10 single point, 13 runs (spin-polarised): from 4 s (10 atoms, 4×4×4 k-mesh, light settings) to 1.9 min (40 atoms, 64 k-points, light settings) on 16 vCPUs, summing to 7.1 min.", "r²SCAN+U+rVV10 search for the lowest filling of the orbitals (10 atoms, 2×2×2 k-mesh, spin-polarised, light settings): 9 s on 4 vCPUs (AMD EPYC).", "r²SCAN+U+rVV10 relaxation, 6 runs (spin-polarised): from 13 s (10 atoms, 5×5×5 k-mesh, 5 steps) to 11 min (40 atoms, 40 k-points, 17 steps) on 16 vCPUs (Intel Xeon), summing to 23 min.", "r²SCAN+U+rVV10 single point with band energies, 3 runs (40 atoms, 128 k-points, spin-polarised): from 81 s (bands at 30 k-points) to 4.3 min (bands at 68 k-points) on 16 vCPUs, summing to 9.0 min.", "Together these used 10 vCPU-hours."]}}